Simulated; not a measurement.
{"formula": "BaPb2MnSe4", "space_group": "Cmcm", "property": "electric field gradients and quadrupole couplings", "method": {"name": "r²SCAN+rVV10", "program": "dft", "known_error": "In our tests on 74 crystals, none a known magnet or with a U, 83 quadrupole couplings lay typically 10% from the measured ones, but small ones can be far off, and in four salts with nearly degenerate d orbitals Fe's Mössbauer splittings were mostly 1.6 to 3 times too large."}, "notes": ["The gradients are for atoms at rest. Vzz is the tensor's principal value of largest size. A coupling is the size of eQVzz/h, for the isotope's tabulated quadrupole moment Q (Stone, IAEA, INDC(NDS)-0833, 2021). A site's number counts its element's sites in the structure's order.", "Spin–orbit coupling is left out, which can move the gradients at and beside Pb. In our tests it moved some heavy elements' by next to nothing, and Bi's in Bi₂Se₃ by over half.", "We haven't compared a gradient at Pb with measurement, so the known error doesn't cover it.", "The gradients are those of the magnetic state, whose order, uneven filling of the orbitals or slight distortion can give a site a gradient or an asymmetry that the structure's symmetry forbids. Where it makes a site's atoms differ, the largest is given. An NQR line leaves out the hyperfine field of that order, which would split it.", "The remaining notes are on the crystal's structure and ground state.", "Without spin–orbit coupling, the gap in r²SCAN+rVV10 of a compound of Pb, Bi or Po can be far wider than the real one, as it is in PbTe and Bi₂Te₃.", "With spin–orbit coupling a gap in r²SCAN+rVV10 is usually too narrow, so it needn't be nearer the real one than the gap without.", "r²SCAN+rVV10 can choose the wrong magnetic order, or give one to a crystal that really has none."], "caution": "Some of these results are doubtful; see the notes after them.", "structure": {"cell": {"a": 4.312, "b": 14.473, "c": 15.049}, "sites": [["Ba", "4c", 0, 0.111, 0.25], ["Pb", "8f", 0, 0.3683, 0.0499], ["Mn", "4c", 0, 0.8413, 0.25], ["Se", "4a", 0, 0, 0], ["Se", "4c", 0, 0.4362, 0.25], ["Se", "8f", 0, 0.2726, 0.6252]], "relaxed_in": "r²SCAN+rVV10", "starting_structure": "a calculated one from the Alexandria database"}, "values": {"sites": {"Ba": {"Vzz_1e21_V_per_m2": -3.24, "asymmetry": 0.96, "isotope": "137Ba", "quadrupole_coupling_size_MHz": 18.5, "highest_NQR_line_MHz": 10.6}, "Pb": {"Vzz_1e21_V_per_m2": 7.91, "asymmetry": 0.19}, "Mn": {"Vzz_1e21_V_per_m2": -0.38, "asymmetry": 0.17, "Vzz_axis": "along b", "isotope": "55Mn", "quadrupole_coupling_size_MHz": 3.06, "highest_NQR_line_MHz": 0.911}, "Se1": {"Vzz_1e21_V_per_m2": -14.0, "asymmetry": 0.23}, "Se2": {"Vzz_1e21_V_per_m2": -5.54, "asymmetry": 0.62}, "Se3": {"Vzz_1e21_V_per_m2": 6.08, "asymmetry": 0.59}}}, "ground_state": {"method": "r²SCAN+rVV10", "program": "dft", "energy_above_hull_meV_per_atom": 49, "magnetic_order": "antiferromagnetic"}, "notes_on_the_results": {"notes": ["By Löwdin's projections, Mn's d orbitals hold 5.40 electrons, and dxy + dx²−y² − (dxz + dyz)/2 − dz² is −0.01, with z along the axis of Vzz. These counts move charge from anions to cations, so they compare only between sites with like neighbours, and to about 0.03 electron. A positive imbalance makes Vzz more positive, but uneven p orbitals, which aren't counted, often outweigh it.", "Where the asymmetry is near 1, Vzz's sign and axis say little.", "The remaining notes are on the crystal's structure and ground state.", "The ground state's band edges weren't searched for again with spin–orbit coupling, so its gap with that may be too wide."]}, "run_times": {"this_property": ["r²SCAN+rVV10 single point with electric field gradients (32 atoms, 48 k-points, spin-polarised): 49 s on 16 vCPUs (AMD EPYC).", "r²SCAN+rVV10 single point (32 atoms, 48 k-points, spin-polarised): 2.2 min on 16 vCPUs (Intel Xeon).", "Together these used 48 vCPU-minutes."]}}